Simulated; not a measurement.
{"material": "amorphous Hf₅₃Sc₄₇ oxide", "nominal_atomic_percent": {"Hf": 19.17, "O": 63.83, "Sc": 17.0}, "how_its_cells_were_made": "The learned potential PET-MAD-S 1.6 cooled 6 melts of about 100 atoms (starting temperature 3900 to 4500 K) at 86 to 290 K/ps, with its pressure corrected to DFT's, to 45% of their starting temperature, and then to 300 K in a few ps. VASP, in r²SCAN+rVV10 without spin, then relaxed each glass's atoms and volume at 0 K. Springs kept the hot anions from pairing. So fast a quench leaves more disorder than a real glass has, and the composition may really crystallise or unmix.", "cell": "Number 4 of 6. One cell's values scatter about the glass's.", "atoms_in_the_cell": {"Hf": 19, "O": 65, "Sc": 18}, "structure": {"method": "A learned potential's quench, last relaxed in r²SCAN+rVV10 by our DFT code.", "cubic_cell_side_angstrom": 10.746, "positions_angstrom": {"Hf": [[4.87, 5.1, 4.81], [8.65, 8.62, 0.37], [3.83, 2.05, 6.81], [9.54, 3.5, 7.9], [9.74, 2.23, 0.25], [5.18, 6.1, 1.98], [7.15, 0.01, 5.5], [4.72, 1.92, 3.39], [7.72, 5.73, 10.16], [9.69, 0.11, 8.5], [6.59, 8.72, 3.1], [10.14, 8.08, 6.3], [4.09, 4.63, 9.17], [1.83, 5.65, 6.97], [1.52, 1.56, 2.69], [2.14, 7.05, 3.74], [6.48, 0.4, 0.76], [10.66, 4.39, 3.93], [7.94, 3.07, 4.93]], "O": [[7.6, 10.2, 9.94], [1.46, 5.69, 0.17], [10.63, 1.76, 7.58], [5.94, 5.35, 9.2], [10.04, 9.33, 9.79], [3.18, 0.56, 3.67], [0.53, 0.21, 4.0], [6.6, 5.23, 1.0], [7.82, 10.69, 7.39], [7.75, 9.88, 1.76], [5.06, 8.85, 8.04], [8.71, 3.86, 3.26], [8.69, 4.06, 0.43], [8.38, 9.37, 4.24], [2.83, 9.2, 6.75], [6.15, 8.95, 5.25], [2.18, 9.02, 9.9], [3.17, 1.15, 8.74], [7.19, 7.66, 10.01], [0.2, 6.09, 2.67], [2.17, 1.12, 6.15], [0.66, 8.28, 4.59], [5.6, 6.31, 6.57], [10.71, 3.57, 9.81], [2.94, 3.31, 10.29], [3.33, 6.39, 5.53], [8.0, 7.48, 2.23], [4.65, 10.34, 0.32], [2.37, 0.3, 1.19], [4.0, 5.63, 0.37], [1.15, 5.52, 5.0], [3.18, 2.69, 2.2], [5.65, 4.13, 3.13], [9.78, 3.56, 5.68], [5.27, 3.24, 7.93], [2.91, 3.76, 7.6], [5.54, 2.09, 1.56], [6.52, 1.69, 4.42], [9.2, 6.71, 4.94], [9.41, 6.71, 0.07], [7.71, 2.87, 7.0], [10.61, 0.98, 1.63], [0.59, 3.55, 1.83], [5.55, 10.52, 2.85], [4.22, 3.15, 5.11], [3.07, 6.23, 8.59], [10.23, 9.11, 1.78], [2.42, 7.94, 1.8], [0.35, 0.94, 9.89], [8.39, 5.09, 8.35], [6.91, 4.76, 5.38], [10.46, 10.0, 6.82], [5.46, 0.8, 6.68], [1.02, 2.78, 4.25], [5.21, 8.08, 1.73], [5.88, 6.76, 3.89], [3.37, 8.65, 4.16], [8.12, 1.66, 1.41], [0.56, 7.08, 7.41], [8.2, 7.95, 7.07], [3.44, 5.53, 3.03], [8.89, 1.12, 4.84], [0.57, 4.29, 7.59], [5.76, 1.6, 9.95], [8.66, 1.9, 9.23]], "Sc": [[2.55, 4.38, 1.32], [1.47, 2.63, 8.78], [0.15, 1.52, 5.59], [7.2, 3.49, 1.82], [3.85, 1.47, 0.03], [0.81, 10.02, 0.34], [3.7, 9.61, 2.09], [6.61, 4.65, 7.44], [10.47, 5.19, 0.75], [7.3, 6.95, 5.53], [2.62, 7.17, 10.56], [9.36, 0.04, 2.96], [4.41, 8.1, 6.15], [6.96, 8.87, 8.45], [6.69, 1.57, 8.27], [9.73, 7.65, 3.2], [3.38, 9.83, 8.54], [2.1, 10.04, 5.06]]}}, "density": {"method": "The volume that VASP's r²SCAN+rVV10 gave after the learned potential's quench.", "known_error": "It was 4% from the measured density (root mean square) in 45 oxide glasses and dense films.", "g_per_cm3": 7.01}, "thermal_conductivity": {"method": "Calculated by the harmonic theory of Allen and Feldman, in r²SCAN+rVV10 without spin, by our plane-wave PAW DFT code. That relaxed the cell's atoms again at its volume, to 0.003 eV/Å, and found its force constants by perturbation theory, at 500 eV and Γ. They were interpolated to 4×4×4 wavevectors, with the long-ranged forces of the Born charges. A mode's diffusivity sums its couplings to the others by the heat flux, and we gave that sum's delta function a Gaussian's standard deviation of 1.1 meV, which is four spacings of the lower half of the modes. The modes have Bose–Einstein statistics, and the structure is frozen at every temperature. Anharmonicity, the long free paths of sound waves, any electrons' heat and a film's interfaces are left out.", "known_error": "It usually reads low, and it failed its check on films. For about 55 bulk oxide glasses at room temperature, it gave a median 0.8 of the measured value, and 0.65 to 1.1 for eight in ten. About a quarter of those were measured as diffusivities, which we multiplied by our own heat capacities. For 19 oxide and nitride films the median was 0.8 too, but that range was 0.5 to 1.6, and it predicted the changes between one laboratory's films no better than assuming none. In–Zn and In–Ga–Zn oxides read 0.45 to 0.75, and no oxide of Hf or Zr could be checked. Other temperatures are nearly unchecked, and the cold values can be much lower still, as Si₃N₄'s was at 100 K.", "at_300_k_w_per_m_k": 0.92, "along_x_y_and_z_at_300_k_w_per_m_k": [0.959, 0.903, 0.897], "by_temperature_w_per_m_k": {"100 K": 0.415, "150 K": 0.604, "200 K": 0.747, "250 K": 0.849, "300 K": 0.92, "400 K": 1.01, "500 K": 1.06, "600 K": 1.08}}, "dielectric_response": {"method": "Perturbation theory in r²SCAN+rVV10 by our DFT code, on a shifted 2×2×2 mesh, with the ions' part from the harmonic modes at Γ. One soft mode can dominate that part in a cell.", "known_error": "These weren't themselves checked against measurements. In 356 oxide cells both constants were a median 2% above those of a method in VASP, whose static constant erred by about 25% against measured oxides. That one was 1.6 to 1.8 times too high for five of nine films with much La or Zr, and only 0.4 to 0.6 of the four highest measured constants, those of Nb₂O₅, SrTa₂O₆, LaLuO₃ and a bismuth borate.", "electronic_dielectric_constant": 4.36, "static_dielectric_constant": 20.6, "mean_born_charges_e": {"Hf": 4.9, "O": -2.48, "Sc": 3.77}}, "notes_on_the_results": {"remarks": ["2 of the 6 melts showed Bragg peaks at first, and ended amorphous only when cooled again, faster."]}, "run_times": ["r²SCAN+rVV10 relaxation, perturbation theory with a field and Allen–Feldman sums in our DFT code (102 atoms): 704 s on 16 vCPUs (AMD EPYC)."]}